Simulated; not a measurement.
{"formula": "La12Ni2Ir5", "space_group": "C2/m", "property": "relaxed structure and formation energy", "method": {"name": "r²SCAN", "program": "our DFT code", "known_error": "On alloys and other crystals with few anions or none in our tests, it missed measured formation enthalpies by 0.05 eV per atom and volumes by 1.5% on average. Its competing phases and elements may have used any of our builds. Put on one zero, their energies agreed within 0.13 meV per atom in nine of ten, but about one magnetic run in fifty ended in another state."}, "notes": ["A learned potential took the relaxation's first steps, and DFT finished it. No distortion of lower symmetry was looked for, except any that an order of spins or orbitals brings, so the crystal may be unstable against one.", "The values with spin–orbit coupling rest on a further run, with no atom moved. All the others leave it out. In our tests on six compounds, our DFT code and VASP differed by 0.01 eV per atom on average in the coupling's effect on the formation energy.", "The hull is built from a list of measured and predicted phases of these elements, in the same method. Most of those were relaxed by a learned potential and then loosely by DFT, which in a few left the potential's cell as it was.", "In our tests the cohesive energies of 22 transition metals missed by 0.4 eV per atom on average, and a compound carries its elements' errors in proportion.", "The states at the Fermi level are averaged over about 0.1 eV.", "A label such as La1 counts that element's sites, in the structure's order.", "The formation energy is relative to double hcp La, ferromagnetic fcc Ni and fcc Ir.", "Our list of phases has no other structure of this formula, so none was compared."], "structure": {"cell": {"a": 16.076, "b": 7.435, "c": 9.68, "beta": 106.68}, "sites": [["La", "4i", 0.0592, 0, 0.7944], ["La", "4i", 0.4945, 0, 0.2027], ["La", "8j", 0.1491, 0.2539, 0.5509], ["La", "8j", 0.1754, 0.2507, 0.1118], ["Ni", "4g", 0, 0.1786, 0], ["Ir", "2c", 0, 0, 0.5], ["Ir", "4i", 0.3025, 0, 0.6503], ["Ir", "4i", 0.3229, 0, 0.1609]], "relaxed_in": "r²SCAN", "before_relaxation": {"source": "a calculated one from the Alexandria database", "space_group": "C2/m", "cell": {"a": 16.193, "b": 7.461, "c": 9.683, "beta": 106.56}, "sites": [["La", "4i", 0.0604, 0, 0.7963], ["La", "4i", 0.4957, 0, 0.2019], ["La", "8j", 0.1478, 0.254, 0.5496], ["La", "8j", 0.1767, 0.2519, 0.1129], ["Ni", "4g", 0, 0.1845, 0], ["Ir", "2c", 0, 0, 0.5], ["Ir", "4i", 0.3004, 0, 0.6489], ["Ir", "4i", 0.3224, 0, 0.159]]}}, "values": {"formation_energy_eV_per_atom": -0.559, "energy_above_hull_meV_per_atom": 37, "cohesive_energy_eV_per_atom": 5.41, "band_gap_eV": 0.0, "states_at_fermi_level_per_eV_per_atom": 0.79, "unenhanced_sommerfeld_coefficient_mJ_per_K2_per_mol_of_atoms": 1.86, "density_g_per_cm3": 8.23, "volume_Å3_per_atom": 29.17, "magnetic_order": "none", "formation_energy_with_spin_orbit_eV_per_atom": -0.543, "band_gap_with_spin_orbit_eV": 0.0, "states_at_fermi_level_with_spin_orbit_per_eV_per_atom": 0.79, "dimensions_of_bonding": 3, "is_polar": false, "nearest_neighbours_Å": {"Ni–Ni": 2.66, "La–Ir": 2.67, "La–Ni": 2.77}, "neighbours": {"La1": "1 Ir at 2.73 Å, 2 Ni at 2.78 Å and 6 La (2 at 3.62, 2 at 3.63 and 2 at 3.82 Å)", "La2": "2 Ir at 2.67 and 3.16 Å, 2 Ni at 3.11 Å and 9 La at 3.76 to 4.01 Å", "La3": "4 Ir at 2.94 to 3.26 Å and 6 La at 3.63 to 4.01 Å", "La4": "1 Ni at 2.77 Å, 3 Ir (1 at 2.90, 1 at 2.95 and 1 at 3.23 Å) and 7 La at 3.62 to 3.92 Å", "Ni": "1 Ni at 2.66 Å and 6 La (2 at 2.77, 2 at 2.78 and 2 at 3.11 Å)", "Ir1": "6 La (2 at 2.73 and 4 at 2.98 Å) [octahedron, angles 79 to 101°]", "Ir2": "7 La at 2.90 to 3.16 Å", "Ir3": "7 La at 2.67 to 3.26 Å"}, "lowest_mixture_of_other_formulas": [{"formula": "La2Ir", "space_group": "Pnma", "share_of_atoms": 0.789, "formation_energy_eV_per_atom": -0.685, "structure_is_from": "Alexandria"}, {"formula": "LaNi", "space_group": "Cmcm", "share_of_atoms": 0.21, "formation_energy_eV_per_atom": -0.264, "structure_is_from": "the Materials Project"}], "energy_above_that_mixture_meV_per_atom": 37}, "notes_on_the_results": {"notes": ["No lower state came from starting with parallel or opposed spins."]}, "run_times": {"relaxation_and_ground_state": ["The learned potential PET-OMat, first guess at the structure, which DFT may not use (19 atoms): 7 s on 4 vCPUs (Intel Xeon).", "Our DFT code, r²SCAN single point, 14 runs (19 atoms): from 7 s (72 k-points, light settings) to 2.5 min (72 k-points, spin-polarised, light settings) on 16 vCPUs, summing to 12 min.", "Our DFT code, r²SCAN relaxation (19 atoms, 72 k-points, 7 steps): 96 s on 16 vCPUs (Intel Xeon).", "Our DFT code, r²SCAN single point with band energies (19 atoms, 96 k-points, bands at 156 k-points): 81 s on 16 vCPUs (Intel Xeon).", "Our DFT code, r²SCAN single point with density of states (19 atoms, 36 k-points, 288-point k-mesh for the density of states): 51 s on 16 vCPUs (Intel Xeon).", "Our DFT code, r²SCAN+SOC single point with density of states (19 atoms, 36 k-points, 288-point k-mesh for the density of states): 3.4 min on 16 vCPUs (Intel Xeon).", "Together these used 5.2 vCPU-hours."]}}